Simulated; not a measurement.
{"material": "Li on InAlP₂(110)", "family": "semiconductors under one contact", "design": {"semiconductor": "InAlP2", "face": "(110)", "contact": "Li"}, "name": "Li on InAlP₂(110)", "semiconductor": "InAlP2", "semiconductor_face": "(110)", "contact": "Li", "contact_structure": "bcc", "contact_space_group": "Im-3m", "spin": "none, so any magnetic order is left out", "terminating_element": null, "segregated_element": null, "method": "Periodic cells of alternating semiconductor and contact, each with two interfaces and its own orientation of the contact, which takes the strain. The learned potential PET-MAD chose each cell's endings and arrangement. Our DFT code then relaxed all but the semiconductor's middle in r²SCAN (PAW, 480 eV). A barrier joins r²SCAN's Fermi level to the bulk's HSE06 band edges through the electrostatic potential in that middle, with spin–orbit coupling in the valence edge. It and the interface energy are means of the cell's two interfaces. The interface energy is against the bulk semiconductor and the strained contact, whose strain energy is the learned potential's, at the chemical potentials given, which are in the middle of any range that is left free, and against the pure element for any added atoms. That with no reservoir has each cell at the potentials that favour it least, of those that the two crystals allow with the difference between the two mixed elements held as given. A relaxation has settled once its forces are under 0.12 eV/Å and the next step promises under 0.03 eV, or once they are under 0.35 eV/Å and two steps have gained under 0.03 eV.", "check_against_measurements": {"summary": "The calculated electron barriers were compared with 84 published values, for cleanly laid metals and a few silicides on 16 semiconductors, and their difference between two semiconductors under one contact was 0.42 eV off (root mean square), or 0.38 eV without two partly finished cases. Diamond, SiC, GaN and ZnO were then set aside, as their barriers had been 0.6 to 1.2 eV off in separate checks of changing the contact, and on the other eleven it was 0.30 eV off, against 0.58 eV for predicting none, with barriers that were 0.16 eV too low on average, and nearly 0.4 eV on ZnS, ZnTe and CdTe. The difference between two contacts on one III–V crystal was worse than predicting none, and so was that between two nitrides or other such compounds on Si or Ge. On Ge, counting a later comparison, six of the seven contacts that were calculated under 0.35 eV measure 0.49 to 0.60. The ordered alloys, InAs, GaSb, AlSb, AlP, BP, BAs, BeTe, CdSe, the polar faces of CdS, compound contacts on any of these but Si and Ge, hole barriers, interface energies and the effect of changing the face are unchecked.", "properties": {"electron barrier": {"bar": "missed, with an error in a change of 0.42 eV, against a bar of 0.40 and 1.50 for predicting no change, once two partly finished cases are counted", "least_change_taken_as_resolved": "0.45 eV"}}, "failed": {"a barrier's change between two contacts on one III–V crystal": "an error in a change of 0.22 eV, against a bar of 0.40 and 0.17 for predicting no change", "a barrier's change between two nitrides or other such compounds on Si or Ge": "an error in a change of 0.36 eV, against a bar of 0.40 and 0.26 for predicting no change"}}, "notes": ["every interface is clean and at 0 K; the search lets the outer 3 to 4 Å of each crystal mix, which for a reactive metal can take up most or all of the contact, as that may be only 11 Å thick", "the search is short and can miss the lowest arrangement, and the barriers have no image lowering or band bending", "the k-mesh is shifted to leave out the zone's centre, so states at a band's very edge aren't sampled; a negative barrier means that the Fermi level lies in the band, and its size is rough", "VASP supplied the band edges' small steps from the k-mesh to the true extrema, and the spin–orbit shift", "the two mixed elements' chemical potentials differ as the energies of formation of InP and AlP do, or as nearly as the contact allows", "InAlP₂ is an ordered crystal, which stands for the alloy with equal parts"], "caution": "Some of these results are doubtful; see the notes after them.", "electron_barrier_eV": 0.1, "hole_barrier_eV": 2.13, "hse06_band_gap_eV": 2.23, "interface_energy_J_per_m2": -3.55, "interface_energy_with_no_reservoir_J_per_m2": -3.17, "values_are": "means over the cells", "cells_without_a_result": 0, "barrier_standard_error_eV": 0.48, "barrier_standard_error_is": "from the difference between a cell's two interfaces", "chemical_potentials_against_the_elements_eV": {"In": -0.36, "Al": -1.1, "P": -0.36, "Li": 0.0}, "cells": [{"contact_face": "(110)", "contact_strains_percent": [-5.5, -5.8], "area_angstrom2": 45.7, "formula": "Al12In12Li35P30", "electron_barrier_eV": 0.1, "hole_barrier_eV": 2.13, "interface_energy_J_per_m2": -3.55, "rough_electron_barriers_at_the_semiconductors_upper_and_lower_faces_from_the_field_in_its_middle_eV": [0.58, -0.38], "depth_of_the_deepest_atom_whose_bonding_differs_from_the_bulks_angstrom": 4.0, "k_mesh": [6, 4, 1], "largest_force_eV_per_angstrom": 0.087, "relaxation_settled": true, "thickest_mixed_layer_angstrom": 7.9, "contact_atoms": 35, "contact_atoms_over_3.6_angstrom_from_the_semiconductors": 0, "structure_from_the_learned_potential": {"lattice_angstrom": [[0.0, 5.692, 0.0], [-8.024, 0.0, 0.0], [-0.031, -2.741, 37.31]], "species": ["P", "In", "P", "Li", "Li", "Li", "Li", "Li", "P", "Li", "Li", "Li", "Li", "P", "Li", "Li", "P", "P", "Al", "Al", "P", "In", "In", "P", "Al", "P", "Al", "P", "In", "In", "P", "P", "Al", "P", "Al", "P", "In", "In", "P", "P", "Al", "P", "Al", "P", "In", "In", "P", "P", "Al", "P", "Al", "P", "P", "P", "In", "In", "Al", "Al", "P", "P", "Li", "Li", "Li", "P", "P", "Li", "Li", "Li", "Li", "Li", "P", "Li", "Li", "Li", "Li", "In", "P", "Li", "Li", "Li", "Li", "Li", "Li", "Li", "Li", "Li", "Li", "Li", "Li"], "cartesian_positions_angstrom": [[-1.929, 1.656, -14.658], [-3.905, 2.809, -16.191], [-6.072, 1.802, -14.567], [-2.527, 4.575, -14.346], [-0.051, 3.22, -14.344], [-5.49, 4.314, -14.215], [-4.001, 1.19, -13.579], [-7.996, 0.616, -13.713], [-8.007, 4.503, -12.136], [-6.032, 2.978, -12.156], [-1.988, 2.983, -12.225], [-1.983, 5.876, -12.178], [-6.011, 5.902, -12.202], [-3.997, 4.547, -12.183], [-8.026, 2.961, -10.265], [-3.998, 2.983, -10.293], [-1.999, 1.458, -10.117], [-6.009, 1.453, -10.107], [0.009, 5.756, -10.097], [-4.002, 5.768, -10.118], [0.005, 4.432, -8.075], [-2.006, 2.871, -7.954], [-6.01, 2.874, -7.953], [-4.007, 4.441, -8.093], [-4.012, 0.0, -6.018], [-6.018, 1.294, -6.018], [-8.024, 0.0, -6.018], [-2.006, 1.294, -6.018], [-6.018, 2.846, -4.012], [-2.006, 2.846, -4.012], [-4.012, 4.398, -4.012], [-8.024, 4.398, -4.012], [-4.012, 0.0, -2.006], [-6.018, 1.294, -2.006], [-8.024, 0.0, -2.006], [-2.006, 1.294, -2.006], [-6.018, 2.846, 0.0], [-2.006, 2.846, 0.0], [-4.012, 4.398, 0.0], [-8.024, 4.398, 0.0], [-4.012, 0.0, 2.006], [-6.018, 1.294, 2.006], [-8.024, 0.0, 2.006], [-2.006, 1.294, 2.006], [-6.018, 2.846, 4.012], [-2.006, 2.846, 4.012], [-4.012, 4.398, 4.012], [-8.024, 4.398, 4.012], [-4.012, 0.0, 6.018], [-6.018, 1.294, 6.018], [-8.024, 0.0, 6.018], [-2.006, 1.294, 6.018], [-0.018, 4.405, 8.065], [-4.003, 4.423, 8.038], [-5.987, 2.863, 7.964], [-2.059, 2.819, 8.021], [-3.933, 5.696, 10.053], [-8.03, 5.763, 10.074], [-5.976, 1.407, 10.082], [-2.017, 1.449, 10.209], [-8.127, 2.926, 10.179], [-5.871, 3.686, 10.996], [-1.969, 3.165, 12.227], [-7.916, 4.484, 12.076], [-3.982, 4.557, 12.158], [-4.246, 2.02, 12.029], [-6.03, 0.323, 12.262], [-1.893, 5.862, 12.438], [-5.933, 4.011, 13.662], [0.167, 2.218, 13.04], [-5.853, 1.693, 14.335], [-3.866, 5.999, 14.211], [-3.671, 3.057, 14.454], [-5.565, 0.403, 16.361], [0.128, 5.702, 14.396], [-5.493, 3.262, 16.664], [-1.797, 1.56, 14.537], [-7.877, 2.452, 15.632], [-7.518, 4.801, 18.032], [-2.504, 2.414, 16.849], [-4.51, 1.587, 18.83], [-2.02, 5.452, 16.313], [-4.006, 4.544, 18.469], [0.464, 2.166, 18.598], [0.022, 3.807, 21.182], [-2.467, 3.243, 20.538], [-5.366, 3.308, 20.88], [-1.512, 0.376, 19.894], [-6.553, 6.075, 20.597]]}, "structure_relaxed_in_r2scan": {"lattice_angstrom": [[0.0, 5.692, 0.0], [-8.024, 0.0, 0.0], [0.219, -2.848, 37.313]], "species": ["P", "In", "P", "Li", "Li", "Li", "Li", "Li", "P", "Li", "Li", "Li", "Li", "P", "Li", "Li", "P", "P", "Al", "Al", "P", "In", "In", "P", "Al", "P", "Al", "P", "In", "In", "P", "P", "Al", "P", "Al", "P", "In", "In", "P", "P", "Al", "P", "Al", "P", "In", "In", "P", "P", "Al", "P", "Al", "P", "P", "P", "In", "In", "Al", "Al", "P", "P", "Li", "Li", "Li", "P", "P", "Li", "Li", "Li", "Li", "Li", "P", "Li", "Li", "Li", "Li", "In", "P", "Li", "Li", "Li", "Li", "Li", "Li", "Li", "Li", "Li", "Li", "Li", "Li"], "cartesian_positions_angstrom": [[-1.949, 1.822, -14.571], [-4.157, 2.756, -16.141], [-6.068, 1.692, -14.502], [-2.557, 4.345, -14.381], [0.032, 3.148, -14.344], [-5.575, 4.38, -14.336], [-3.986, 0.999, -13.707], [-8.059, 0.358, -14.052], [-7.999, 4.526, -12.125], [-6.004, 2.994, -12.234], [-1.972, 3.025, -12.248], [-1.938, 5.967, -12.307], [-6.051, 5.966, -12.301], [-3.993, 4.586, -12.18], [-8.008, 2.944, -10.327], [-3.992, 2.974, -10.359], [-1.989, 1.446, -10.11], [-5.998, 1.446, -10.102], [0.021, 5.742, -10.127], [-3.993, 5.761, -10.151], [0.01, 4.444, -8.065], [-1.998, 2.874, -7.979], [-6.002, 2.877, -7.977], [-4.0, 4.451, -8.08], [-4.012, 0.0, -6.018], [-6.018, 1.294, -6.018], [-8.024, 0.0, -6.018], [-2.006, 1.294, -6.018], [-6.018, 2.846, -4.012], [-2.006, 2.846, -4.012], [-4.012, 4.398, -4.012], [-8.024, 4.398, -4.012], [-4.012, 0.0, -2.006], [-6.018, 1.294, -2.006], [-8.024, 0.0, -2.006], [-2.006, 1.294, -2.006], [-6.018, 2.846, 0.0], [-2.006, 2.846, 0.0], [-4.012, 4.398, 0.0], [-8.024, 4.398, 0.0], [-4.012, 0.0, 2.006], [-6.018, 1.294, 2.006], [-8.024, 0.0, 2.006], [-2.006, 1.294, 2.006], [-6.018, 2.846, 4.012], [-2.006, 2.846, 4.012], [-4.012, 4.398, 4.012], [-8.024, 4.398, 4.012], [-4.012, 0.0, 6.018], [-6.018, 1.294, 6.018], [-8.024, 0.0, 6.018], [-2.006, 1.294, 6.018], [-0.015, 4.377, 8.01], [-3.998, 4.456, 8.04], [-5.964, 2.879, 7.979], [-2.069, 2.83, 8.036], [-3.969, 5.727, 10.113], [-8.016, 5.72, 10.028], [-6.016, 1.363, 10.005], [-1.981, 1.4, 10.138], [-8.071, 2.882, 10.194], [-5.797, 3.424, 11.272], [-1.983, 3.228, 12.093], [-7.903, 4.493, 12.036], [-3.966, 4.597, 12.163], [-4.028, 2.216, 13.034], [-5.974, 0.344, 12.242], [-1.916, 5.939, 12.405], [-5.923, 4.071, 13.858], [0.152, 2.292, 13.134], [-5.95, 1.448, 14.39], [-3.781, 5.8, 14.381], [-4.283, 2.468, 15.804], [-5.864, 0.288, 16.637], [-0.094, 5.749, 14.382], [-6.013, 3.314, 18.061], [-1.933, 1.828, 14.42], [-7.642, 2.362, 15.814], [-8.325, 4.839, 18.073], [-1.949, 3.567, 16.149], [-3.614, 1.614, 18.834], [-2.029, 6.5, 16.595], [-3.464, 4.493, 18.441], [-0.439, 2.177, 18.72], [0.391, 3.938, 20.963], [-2.238, 3.281, 20.782], [-5.176, 3.097, 20.777], [-1.342, 0.318, 20.509], [-6.256, 6.164, 19.571]]}}], "notes_on_the_results": {"notes": ["in cell 1 the two interfaces together are rich in the semiconductor's anions, as the search could choose among a face's endings and add atoms; a real contact with fewer to draw on could have another barrier", "in cell 1 none of the contact's atoms is clear of the semiconductor's, so the Fermi level is the reacted layer's, which needn't be a metal", "at electron barriers under 0.08 eV the Fermi level is inside r²SCAN's own conduction band, whose electrons may hold the barrier up", "in its cell the two crystals have mixed, so the interface isn't abrupt: the barrier there is that of the mixed layer found, and not of the contact's own crystal and face, and the interface energy includes the heat of that reaction, as far as this thin cell and short search let it go", "the search could add or remove atoms at the chemical potentials given, as if from a reservoir, and the interface energy includes what that gained; had the two crystals been their only source, with pure elements left over or the alloy's proportions shifted, the same cells would give −3.17 J/m², or less if those elements reacted in turn", "in cell 1 the thin contact has sheared, changed its structure or lost its order, as most atoms in its middle have left its crystal's sites, and the interface energy includes what that gained"]}, "run_times": ["structure search with the learned potential PET-MAD, 4 runs (89 to 165 atoms): 566 to 854 s each on 16 vCPUs (AMD EPYC).", "r²SCAN relaxation in our DFT code (89 atoms): 167 s on 16 vCPUs (AMD EPYC).", "r²SCAN single point in our DFT code (89 atoms): 175 s on 16 vCPUs (AMD EPYC)."]}